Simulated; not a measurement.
{"formula": "Lu2TiO5", "space_group": "Cmcm", "property": "Seebeck coefficient against doping and temperature", "of": {"carriers": "holes"}, "method": {"name": "Boltzmann equation at a constant relaxation time, on HSE06's bands with spin–orbit coupling, as our own script fitted them to its levels and r²SCAN's", "program": "The DFT code and BoltzTraP2 26.3.1", "known_error": "In our only tests with gaps over 1 eV in r²SCAN, on three oxides and TiCoSb, whose gaps reach 2.2 eV, it fell short of all 14 measured coefficients, typically by a third."}, "notes": ["BoltzTraP2 interpolated the bands from 167 k-points that symmetry leaves distinct, and misses further points near the edges by about 3 meV.", "Each mass is that of one parabolic band with as many holes and the same conductivity or Seebeck coefficient.", "The values without an axis are for grains of all orientations side by side.", "While one sign of carrier conducts, the coefficient depends on how the relaxation time changes with energy, and not on its length. The second set of values has scattering in proportion to the density of states, which in doped crystals missed measurements by more, nearly always falling short, and sometimes had the wrong sign.", "The highest power factor is sought among the dopings of 10¹⁷ to 10²¹ per cm³ that give the coefficient the carriers' own sign, and leave the Fermi level within 0.5 eV of the gap.", "Doping only moves the Fermi level in the static crystal's bands, which is crude at 10²¹ per cm³. Phonon drag and polarons are left out, and whether the crystal can be so doped or so heated isn't calculated.", "The remaining notes are on the crystal's structure and ground state.", "In a wide-gap oxide of Ti, V, Nb, Ta, Mo or W, the gap in r²SCAN is typically 0 to 15% below the measured edge of absorption, by our tests."], "caution": "Some of these results are doubtful; see the notes after them.", "structure": {"cell": {"a": 4.001, "b": 10.754, "c": 10.31}, "sites": [["Lu", "8f", 0, 0.1428, 0.0691], ["Ti", "4c", 0, 0.8278, 0.25], ["O", "4c", 0, 0.2734, 0.25], ["O", "8f", 0, 0.0501, 0.6226], ["O", "8f", 0, 0.292, 0.5904]], "relaxed_in": "r²SCAN", "starting_structure": "a calculated one from the Materials Project"}, "values": {"net_doping_per_cm3": [1e+18, 1e+19, 1e+20, 1e+21], "seebeck_coefficient_microvolt_per_K": {"300 K": [608, 410, 221, 75], "600 K": [699, 501, 305, 123], "900 K": [746, 548, 351, 160]}, "seebeck_coefficient_with_scattering_by_density_of_states_microvolt_per_K": {"300 K": [548, 351, 165, 36], "600 K": [638, 440, 246, 69], "900 K": [688, 490, 293, 103]}, "seebeck_coefficient_by_axis_microvolt_per_K": {"a": {"300 K": [601, 404, 215, 74], "600 K": [695, 497, 301, 121], "900 K": [746, 548, 351, 163]}, "b": {"300 K": [601, 404, 213, 66], "600 K": [686, 488, 292, 109], "900 K": [732, 534, 336, 146]}, "c": {"300 K": [614, 417, 227, 79], "600 K": [706, 508, 312, 128], "900 K": [752, 553, 356, 164]}}, "conductivity_over_relaxation_time_1e18_per_ohm_m_s": {"300 K": [0.018, 0.18, 1.8, 16], "600 K": [0.016, 0.16, 1.5, 13], "900 K": [0.012, 0.12, 1.2, 10]}, "conductivity_over_relaxation_time_by_axis_1e18_per_ohm_m_s": {"a": {"300 K": [0.013, 0.13, 1.3, 11], "600 K": [0.011, 0.11, 1.1, 9.0], "900 K": [0.0084, 0.084, 0.82, 7.0]}, "b": {"300 K": [0.014, 0.14, 1.3, 10], "600 K": [0.011, 0.11, 1.1, 8.4], "900 K": [0.0079, 0.079, 0.77, 6.3]}, "c": {"300 K": [0.028, 0.28, 2.8, 27], "600 K": [0.025, 0.25, 2.5, 22], "900 K": [0.02, 0.2, 2.0, 17]}}, "fermi_level_below_the_valence_band_top_eV": {"300 K": [-0.12, -0.06, 0.01, 0.13], "600 K": [-0.3, -0.18, -0.05, 0.1], "900 K": [-0.5, -0.33, -0.14, 0.06]}, "conductivity_mass_in_electron_masses": {"300 K": [1.5, 1.5, 1.6, 1.8], "600 K": [1.8, 1.8, 1.8, 2.1], "900 K": [2.3, 2.3, 2.4, 2.8]}, "seebeck_mass_in_electron_masses": {"300 K": [2.4, 2.4, 2.5, 2.6], "600 K": [2.5, 2.5, 2.5, 2.3], "900 K": [2.4, 2.4, 2.4, 2.2]}, "highest_power_factor_over_relaxation_time_1e10_W_per_m_K2_s": {"300 K": 11, "600 K": 22, "900 K": 27}, "doping_at_that_power_factor_per_cm3": {"300 K": 4e+20, "600 K": 5e+20, "900 K": 7e+20}, "seebeck_coefficient_at_that_power_factor_microvolt_per_K": {"300 K": 128, "600 K": 168, "900 K": 184}, "gap_of_these_bands_eV": 4.78}, "ground_state": {"method": "r²SCAN", "program": "dft", "energy_above_hull_meV_per_atom": 64, "magnetic_order": "none"}, "notes_on_the_results": {"notes": ["The bands are r²SCAN's, corrected by a fit to HSE06's own levels at 53 k-points. Near the edges the fit misses a point that is left out of it by about 15 meV, on average.", "The bands have a gap of 4.78 eV, against a gap of 3.23 eV in r²SCAN with spin–orbit coupling.", "Within 0.3 eV of their top, the valence bands have maxima at a point near k = (0.3, 0.01, 0) (2 valleys). Here k is in the reciprocal axes of the conventional cell. Near the valence band's top the fit misses one of HSE06's own levels by 75 meV, so a valley there may be only the fit's, and the holes' masses and coefficients may be well off. Near the conduction band's bottom the fit misses one of HSE06's own levels by 34 meV. Valleys with a barrier of under 15 meV between them count as one.", "The remaining notes are on the crystal's structure and ground state.", "The crystal lies 64 meV per atom above another structure of this formula, one from the Materials Project in space group Pnma."]}, "run_times": {"this_property": ["r²SCAN+SOC single point with band energies, 5 runs (16 atoms, 48 k-points): from 21 s (bands at 57 k-points) to 43 s (bands at 55 k-points) on 16 vCPUs, summing to 2.6 min.", "Gaussian-process model of a hybrid's correction to the bands, 4 runs: 1 to 3 s each on 4 vCPUs (AMD EPYC), summing to 8 s.", "HSE06+SOC single point with band energies, 6 runs (16 atoms, 24 k-points, light settings): from 75 s (bands at 6 k-points) to 2.5 min (bands at 9 k-points) on 32 vCPUs, summing to 12 min.", "BoltzTraP2, band interpolation and Boltzmann transport (16 atoms, 17 bands, 167 irreducible k-points): 7 s on 4 vCPUs (AMD EPYC).", "BoltzTraP2, band interpolation and search for valleys (16 atoms, 17 bands, 167 irreducible k-points): 3 s on 4 vCPUs (AMD EPYC).", "Together these used 7.0 vCPU-hours."]}}